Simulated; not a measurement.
{"formula": "La4Cu6MgS10", "space_group": "P-1", "property": "relaxed structure and formation energy", "method": {"name": "r²SCAN", "program": "dft", "known_error": "On compounds other than oxides and halides in our tests, it missed measured formation enthalpies by 0.06 eV per atom and volumes by 1.6% on average. Its competing phases and elements may have used any of our builds. Put on one zero, their energies agreed within 0.13 meV per atom in nine of ten, but about one magnetic run in fifty ended in another state."}, "notes": ["A learned potential took the relaxation's first steps, and DFT finished it. No distortion of lower symmetry was looked for, except any that an order of spins or orbitals brings, so the crystal may be unstable against one.", "The hull is built from a list of measured and predicted phases of these elements, in the same method. Most of those were relaxed by a learned potential and then loosely by DFT, which in a few left the potential's cell as it was.", "In our tests the cohesive energies of 22 transition metals missed by 0.4 eV per atom on average, and a compound carries its elements' errors in proportion.", "A label such as La1 counts that element's sites, in the structure's order.", "Our list of phases has no other structure of this formula, so none was compared.", "r²SCAN puts Cu's and Ag's filled d levels too high, so such a compound's gap is typically 0.6 to 1.1 eV too narrow, and can close."], "values": {"formation_energy_eV_per_atom": -1.486, "energy_above_hull_meV_per_atom": 5, "cohesive_energy_eV_per_atom": 4.84, "band_gap_eV": 1.84, "gap_is_direct": false, "least_direct_gap_eV": 2.01, "density_g_per_cm3": 5.22, "volume_Å3_per_atom": 19.41, "magnetic_order": "none", "dimensions_of_bonding": 3, "is_polar": false, "nearest_neighbours_Å": {"Cu–S": 2.26, "Mg–S": 2.58, "La–S": 2.88}, "neighbours": {"La1": "7 S at 2.88 to 3.11 Å and 4 Cu at 3.27 to 3.45 Å [1 more S at 3.88 Å]", "La2": "7 S at 2.89 to 3.08 Å and 4 Cu at 3.31 to 3.46 Å", "Cu1": "4 S at 2.32 to 2.43 Å, 1 Cu at 2.60 Å and 3 La (1 at 3.35, 1 at 3.37 and 1 at 3.46 Å) [CuS₄ tetrahedron, angles 100 to 116°]", "Cu2": "4 S at 2.26 to 2.39 Å, 1 Cu at 2.53 Å, 3 La (1 at 3.27, 1 at 3.44 and 1 at 3.45 Å) and 1 Mg at 3.34 Å [CuS₄ tetrahedron, angles 98 to 118°; 1 more Cu at 3.10 Å]", "Cu3": "4 S at 2.31 to 2.49 Å, 1 Cu at 2.53 Å, 1 Mg at 3.28 Å and 2 La at 3.31 and 3.34 Å [CuS₄ tetrahedron, angles 101 to 118°]", "Mg": "6 S (2 at 2.58, 2 at 2.63 and 2 at 2.75 Å) [MgS₆ octahedron, angles 85 to 95°]", "S1": "3 Cu (1 at 2.39, 1 at 2.41 and 1 at 2.43 Å), 1 Mg at 2.58 Å and 2 La at 2.92 and 2.94 Å", "S2": "3 Cu (1 at 2.31, 1 at 2.35 and 1 at 2.49 Å) and 3 La (1 at 2.92, 1 at 2.94 and 1 at 3.11 Å)", "S3": "3 Cu (1 at 2.35, 1 at 2.36 and 1 at 2.39 Å), 1 Mg at 2.63 Å and 2 La at 2.91 and 3.03 Å", "S4": "2 Cu at 2.26 and 2.31 Å (112° apart), 1 Mg at 2.75 Å and 3 La (1 at 2.89, 1 at 2.99 and 1 at 3.08 Å)", "S5": "1 Cu at 2.32 Å and 4 La at 2.88 to 2.98 Å"}, "shortest_distances_of_other_pairs_Å": {"La–Mg": 3.86}, "lowest_mixture_of_other_formulas": [{"formula": "LaCuS2", "space_group": "Pnma", "share_of_atoms": 0.762, "formation_energy_eV_per_atom": -1.706, "structure_is_from": "our own calculations"}, {"formula": "Cu3S2", "space_group": "P-42_1m", "share_of_atoms": 0.119, "formation_energy_eV_per_atom": -0.267, "structure_is_by_analogy": true}, {"formula": "MgS", "space_group": "Fm-3m", "share_of_atoms": 0.095, "formation_energy_eV_per_atom": -1.677, "structure_is_from": "the Materials Project"}, {"formula": "Cu", "share_of_atoms": 0.024}], "energy_above_that_mixture_meV_per_atom": 5}, "structure": {"cell": {"a": 6.612, "b": 7.306, "c": 8.825, "alpha": 83.71, "beta": 74.27, "gamma": 90}, "sites": [["La", "2i", 0.2231, 0.4269, 0.672], ["La", "2i", 0.4409, 0.0902, 0.2529], ["Cu", "2i", 0.0577, 0.8399, 0.5503], ["Cu", "2i", 0.1666, 0.4044, 0.0735], ["Cu", "2i", 0.2795, 0.7014, 0.1556], ["Mg", "1a", 0, 0, 0], ["S", "2i", 0.0311, 0.9123, 0.2838], ["S", "2i", 0.18, 0.4067, 0.3317], ["S", "2i", 0.182, 0.6921, 0.919], ["S", "2i", 0.3697, 0.2049, 0.9259], ["S", "2i", 0.4104, 0.7707, 0.4996]], "relaxed_in": "r²SCAN", "before_relaxation": {"source": "a guess, made by putting other elements into another crystal's structure, and relaxing or resizing it with learned potentials", "space_group": "P-1", "cell": {"a": 6.593, "b": 7.303, "c": 8.849, "alpha": 83.47, "beta": 74.18, "gamma": 89.93}, "sites": [["La", "2i", 0.2221, 0.4275, 0.6753], ["La", "2i", 0.4373, 0.0904, 0.2547], ["Cu", "2i", 0.0609, 0.8386, 0.5502], ["Cu", "2i", 0.1669, 0.4025, 0.0722], ["Cu", "2i", 0.2802, 0.7069, 0.1533], ["Mg", "1a", 0, 0, 0], ["S", "2i", 0.0293, 0.9114, 0.2855], ["S", "2i", 0.1786, 0.4077, 0.329], ["S", "2i", 0.1841, 0.6915, 0.9194], ["S", "2i", 0.3684, 0.2013, 0.9256], ["S", "2i", 0.4138, 0.7697, 0.5002]]}}, "notes_on_the_results": {"notes": ["Through its 7 S, La1 shares edges with 5 La, 5 Cu and 1 Mg, and corners with 4 La, 6 Cu and 1 Mg. Through its 7 S, La2 shares edges with 5 La, 5 Cu and 2 Mg, and corners with 4 La and 5 Cu. Through its 4 S, Cu1 shares edges with 4 La and 1 Cu, and corners with 3 La, 4 Cu (Cu–S–Cu 99 to 151°) and 2 Mg. Through its 4 S, Cu2 shares edges with 3 La, 2 Cu and 1 Mg, and corners with 4 La, 3 Cu (Cu–S–Cu 99 to 120°) and 1 Mg. Through its 4 S, Cu3 shares edges with 3 La, 1 Cu and 1 Mg, and corners with 4 La, 5 Cu (Cu–S–Cu 99 to 151°) and 1 Mg. Through its 6 S, Mg shares edges with 6 La and 4 Cu, and corners with 2 La and 8 Cu.", "The formation energy is relative to double hcp La, fcc Cu, hcp Mg and orthorhombic S₈.", "The relaxed crystal is itself among the listed phases, one built by analogy with a form of La₄Cu₆MnS₁₀.", "No moments survive from a start with parallel spins.", "The band gap is indirect, from Γ to a point near k = (0.17, 0, −0.33). The least direct gap lies at a point near k = (0.12, 0, −0.29). Here k is in the reciprocal axes of the conventional cell."]}, "run_times": {"relaxation_and_ground_state": ["The learned potential PET-MAD, first guess at the structure, which DFT may not use (21 atoms): 17 s on 4 vCPUs (AMD EPYC).", "r²SCAN single point, 2 runs (21 atoms): 14 s (30 k-points, spin-polarised) and 26 s (96 k-points) on 16 vCPUs (AMD EPYC).", "r²SCAN relaxation (21 atoms, 30 k-points, 5 steps): 16 s on 16 vCPUs (AMD EPYC).", "r²SCAN single point with band energies, 3 runs (21 atoms, 30 k-points): from 15 s (bands at 15 k-points) to 25 s (bands at 106 k-points) on 16 vCPUs (AMD EPYC), summing to 60 s.", "Together these used 32 vCPU-minutes."]}}